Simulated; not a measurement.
{"material": "amorphous Ga₀.₇Si₀.₃O₁.₆₅ on InGaAs₂", "family": "amorphous insulators on silicon, germanium and other cubic channels", "design": {"channel": "InGaAs2", "host": "Ga", "guest": "Si", "share": 0.3, "nitrogen": 0}, "what": "one cell of amorphous Ga₀.₇Si₀.₃O₁.₆₅", "formula": "Ga32O76Si14", "method": "Quenched from the melt with the learned potential PET-MAD, which also gave the vibrations, and relaxed with its cell in r²SCAN (our DFT code). The gap with vibrations is from one snapshot, so its difference from the gap at rest is noisy. A gap is at Γ. It passes over one filled level for every 20 anions, and up to as many empty ones that are spread over fewer than ten atoms. The optical permittivity is from r²SCAN in VASP.", "check_against_measurements": {"summary": "This method failed its check, against internal photoemission from one group on 12 channels and photoemission from seven groups on silicon. Between channels, a change in the insulator's conduction edge over the channel's valence edge was 0.68 eV off (root mean square), where 0.5 was allowed and predicting no change gives 0.70. A change of insulator was 0.69 eV off for electrons, against 0.64, and 0.87 for holes, against 0.92. Without silica, both were about twice as far off as predicting no change. Against internal photoemission, the conduction edges of insulators other than silica lay 0.5 eV too low on silicon, on average, and 0.5 eV too high on germanium. Barriers for holes were 0.7 eV too high on average, and Al₂O₃'s and HfO₂'s on silicon 0.9 to 2.3 eV too high. Nine of the alloy channels weren't compared, SiGe among them. The channel's gap, which the barrier for electrons subtracts, is unchecked, as are the density, the permittivity and the bonds.", "properties": {}}, "caveats": ["By our own rule, a cell is partly crystallised if its cations' strongest Bragg peak is over half a perfect crystal's. Glassy ones have 0.15 to 0.4 of it, and some lie between.", "The hybrid's gaps of these glasses can miss those of real films by about 2 eV either way. Silica's is 9.9 eV against a measured 8.9 (Afanas'ev and Stesmans, 2000)."], "quench_ps": 15.0, "partly_crystallised": false, "density_g_cm3": 3.732, "optical_permittivity_zz": 2.722, "gap_ev": {"r2scan": 3.309, "hse06": 4.495, "dielectric_dependent_pbe0": 6.463, "dielectric_dependent_pbe0_with_vibrations": 6.31}, "cations": {"Ga": {"anions_around": 4.156, "median_bond_angstrom": 1.861}, "Si": {"anions_around": 4.0, "median_bond_angstrom": 1.619}}, "largest_force_left_ev_angstrom": 0.037, "structure_from_learned_potential": {"lattice_angstrom": [[11.972, 0.0, 0.0], [0.0, 11.972, 0.0], [0.0, 0.0, 11.972]], "sites_fractional": [["O", 0.714, 0.4667, 0.5063], ["O", 0.4482, 0.5091, 0.9792], ["O", 0.7319, 0.4922, 0.7395], ["O", 0.0513, 0.9073, 0.5466], ["O", 0.9782, 0.8077, 0.9169], ["O", 0.7781, 0.8262, 0.2635], ["O", 0.2593, 0.1595, 0.1843], ["Si", 0.2737, 0.7064, 0.3161], ["O", 0.288, 0.3854, 0.6901], ["O", 0.0145, 0.4175, 0.8771], ["O", 0.903, 0.6023, 0.239], ["O", 0.5478, 0.0938, 0.5111], ["O", 0.4669, 0.6518, 0.4998], ["O", 0.4334, 0.8839, 0.6149], ["Ga", 0.6529, 0.8928, 0.32], ["O", 0.6285, 0.9006, 0.9414], ["Ga", 0.924, 0.8749, 0.4538], ["Ga", 0.5648, 0.9526, 0.5703], ["O", 0.0078, 0.8182, 0.1548], ["Si", 0.9194, 0.7457, 0.8173], ["O", 0.2098, 0.5791, 0.8264], ["Si", 0.4407, 0.8212, 0.1534], ["Si", 0.5307, 0.6058, 0.0187], ["Ga", 0.6486, 0.4229, 0.373], ["Ga", 0.8817, 0.4623, 0.798], ["O", 0.9267, 0.8228, 0.7007], ["Ga", 0.35, 0.9753, 0.7166], ["O", 0.8028, 0.7338, 0.0535], ["O", 0.3291, 0.8658, 0.8255], ["Ga", 0.9698, 0.2776, 0.9256], ["Ga", 0.1444, 0.0756, 0.8432], ["Ga", 0.8649, 0.8591, 0.1365], ["O", 0.0967, 0.1942, 0.9365], ["O", 0.0758, 0.2209, 0.3442], ["Si", 0.0124, 0.2108, 0.4616], ["Si", 0.4134, 0.5448, 0.427], ["Ga", 0.8922, 0.6054, 0.0875], ["O", 0.3295, 0.7885, 0.2244], ["O", 0.9887, 0.506, 0.4315], ["O", 0.8334, 0.9954, 0.0813], ["Si", 0.1514, 0.0095, 0.5171], ["O", 0.0331, 0.3205, 0.5369], ["Ga", 0.4358, 0.3866, 0.7423], ["O", 0.4712, 0.1201, 0.2416], ["Si", 0.7048, 0.4464, 0.1102], ["O", 0.5867, 0.8517, 0.4541], ["Ga", 0.0743, 0.7666, 0.0329], ["O", 0.2124, 0.7614, 0.9707], ["O", 0.8321, 0.1591, 0.2311], ["O", 0.5434, 0.8657, 0.2244], ["Ga", 0.6139, 0.7005, 0.4933], ["Ga", 0.7326, 0.2479, 0.9352], ["O", 0.6261, 0.268, 0.4099], ["Ga", 0.5669, 0.1387, 0.3548], ["Ga", 0.2445, 0.7331, 0.8058], ["O", 0.4502, 0.3013, 0.87], ["O", 0.2662, 0.7646, 0.4383], ["O", 0.6465, 0.3497, 0.024], ["O", 0.0446, 0.0031, 0.7577], ["Ga", 0.2165, 0.1635, 0.3429], ["O", 0.655, 0.7034, 0.6433], ["O", 0.1233, 0.7881, 0.7325], ["Ga", 0.6996, 0.7734, 0.9457], ["Ga", 0.081, 0.5532, 0.8948], ["O", 0.6056, 0.6501, 0.9069], ["O", 0.1811, 0.0011, 0.9794], ["O", 0.7916, 0.8587, 0.5225], ["O", 0.2825, 0.1096, 0.7911], ["Ga", 0.3314, 0.3347, 0.541], ["Ga", 0.027, 0.6204, 0.3403], ["O", 0.0214, 0.1042, 0.1415], ["O", 0.8202, 0.4779, 0.0446], ["O", 0.6646, 0.9477, 0.6928], ["O", 0.3086, 0.6746, 0.6709], ["O", 0.4255, 0.309, 0.1342], ["Si", 0.3962, 0.1775, 0.1445], ["O", 0.4934, 0.5215, 0.7256], ["O", 0.7144, 0.4086, 0.2371], ["Ga", 0.8107, 0.6885, 0.3286], ["O", 0.6213, 0.5534, 0.1049], ["Si", 0.7537, 0.4159, 0.621], ["O", 0.6431, 0.1438, 0.8865], ["O", 0.4003, 0.9175, 0.0699], ["Si", 0.8905, 0.1109, 0.1191], ["O", 0.0372, 0.6096, 0.0308], ["O", 0.7094, 0.2911, 0.6429], ["O", 0.8927, 0.4392, 0.6348], ["Si", 0.8323, 0.094, 0.3494], ["O", 0.6979, 0.0449, 0.3501], ["Ga", 0.483, 0.3653, 0.0086], ["O", 0.8397, 0.314, 0.8434], ["O", 0.1534, 0.6611, 0.2764], ["Ga", 0.4121, 0.1512, 0.8707], ["O", 0.4795, 0.0484, 0.777], ["Ga", 0.1523, 0.1167, 0.0762], ["O", 0.6796, 0.6367, 0.375], ["O", 0.7817, 0.7544, 0.8137], ["O", 0.9398, 0.7305, 0.4083], ["O", 0.4777, 0.7135, 0.0755], ["O", 0.3571, 0.5985, 0.3182], ["O", 0.3142, 0.2389, 0.4304], ["O", 0.8773, 0.1817, 0.4449], ["O", 0.3936, 0.1292, 0.0189], ["Ga", 0.7585, 0.8255, 0.6655], ["Ga", 0.2408, 0.5331, 0.6654], ["Ga", 0.3605, 0.7601, 0.5549], ["Ga", 0.6184, 0.0035, 0.8347], ["O", 0.0947, 0.5183, 0.6272], ["Ga", 0.5942, 0.2373, 0.5602], ["O", 0.2299, 0.9747, 0.619], ["O", 0.9464, 0.6108, 0.8137], ["Si", 0.0095, 0.4518, 0.5507], ["O", 0.5034, 0.4552, 0.394], ["O", 0.8647, 0.2083, 0.0223], ["O", 0.4664, 0.2969, 0.6168], ["Si", 0.0517, 0.8884, 0.6876], ["Ga", 0.6153, 0.5988, 0.7541], ["O", 0.2044, 0.0183, 0.3957], ["O", 0.9145, 0.9881, 0.3539], ["Ga", 0.2929, 0.894, 0.9734], ["O", 0.3179, 0.4889, 0.508], ["O", 0.0727, 0.1172, 0.5402]]}, "structure_after_r2scan": {"lattice_angstrom": [[12.144, -0.252, -0.049], [-0.252, 12.003, -0.135], [-0.049, -0.135, 11.731]], "sites_fractional": [["O", 0.706, 0.4685, 0.5117], ["O", 0.4559, 0.5061, 0.9768], ["O", 0.7324, 0.4919, 0.7465], ["O", 0.056, 0.9052, 0.5374], ["O", 0.9885, 0.8118, 0.9123], ["O", 0.7716, 0.8197, 0.2636], ["O", 0.2598, 0.1634, 0.1805], ["Si", 0.2656, 0.6975, 0.3148], ["O", 0.2904, 0.3868, 0.6964], ["O", 0.0111, 0.4199, 0.8826], ["O", 0.8965, 0.6021, 0.2392], ["O", 0.5507, 0.0893, 0.5095], ["O", 0.4619, 0.6492, 0.4936], ["O", 0.4337, 0.8808, 0.6121], ["Ga", 0.653, 0.8891, 0.3223], ["O", 0.6282, 0.9004, 0.948], ["Ga", 0.9236, 0.879, 0.449], ["Ga", 0.5662, 0.9514, 0.5741], ["O", 0.0119, 0.8266, 0.1621], ["Si", 0.9201, 0.7453, 0.8171], ["O", 0.2064, 0.5834, 0.832], ["Si", 0.4363, 0.8167, 0.1562], ["Si", 0.5359, 0.6074, 0.02], ["Ga", 0.6416, 0.4271, 0.372], ["Ga", 0.8769, 0.4608, 0.8071], ["O", 0.9352, 0.8066, 0.6923], ["Ga", 0.3508, 0.9758, 0.71], ["O", 0.8108, 0.7407, 0.0535], ["O", 0.3294, 0.8728, 0.8252], ["Ga", 0.9708, 0.2753, 0.9191], ["Ga", 0.1485, 0.0756, 0.8355], ["Ga", 0.8721, 0.8662, 0.1493], ["O", 0.0952, 0.1941, 0.9271], ["O", 0.0758, 0.2249, 0.3463], ["Si", 0.0152, 0.208, 0.4657], ["Si", 0.4057, 0.5385, 0.4205], ["Ga", 0.8927, 0.6136, 0.0848], ["O", 0.324, 0.7767, 0.2211], ["O", 0.9839, 0.5044, 0.4371], ["O", 0.8393, 0.9943, 0.0816], ["Si", 0.1533, 0.0102, 0.5088], ["O", 0.0287, 0.3188, 0.545], ["Ga", 0.4384, 0.3904, 0.744], ["O", 0.4683, 0.1168, 0.2399], ["Si", 0.7063, 0.4527, 0.1092], ["O", 0.5999, 0.8454, 0.4624], ["Ga", 0.0762, 0.776, 0.0364], ["O", 0.2115, 0.7708, 0.9726], ["O", 0.836, 0.1613, 0.2324], ["O", 0.5327, 0.8638, 0.2389], ["Ga", 0.6086, 0.6927, 0.4932], ["Ga", 0.7338, 0.2479, 0.9385], ["O", 0.6189, 0.2699, 0.4069], ["Ga", 0.5689, 0.1335, 0.3513], ["Ga", 0.2447, 0.7369, 0.8072], ["O", 0.4563, 0.3014, 0.8679], ["O", 0.2646, 0.7573, 0.4398], ["O", 0.6486, 0.3521, 0.023], ["O", 0.0503, 0.9952, 0.7499], ["Ga", 0.2109, 0.1644, 0.3379], ["O", 0.6627, 0.7017, 0.6417], ["O", 0.1372, 0.7888, 0.7155], ["Ga", 0.7056, 0.7812, 0.9502], ["Ga", 0.0778, 0.5579, 0.8985], ["O", 0.6118, 0.6538, 0.9093], ["O", 0.181, 0.0051, 0.9764], ["O", 0.8033, 0.8919, 0.5333], ["O", 0.287, 0.1095, 0.7873], ["Ga", 0.3293, 0.3316, 0.5437], ["Ga", 0.0164, 0.6212, 0.3468], ["O", 0.0235, 0.1153, 0.1396], ["O", 0.8172, 0.4859, 0.0372], ["O", 0.6623, 0.9441, 0.6994], ["O", 0.3146, 0.6699, 0.6768], ["O", 0.4319, 0.3072, 0.1362], ["Si", 0.3966, 0.1762, 0.1439], ["O", 0.5002, 0.5231, 0.7191], ["O", 0.7156, 0.4151, 0.2379], ["Ga", 0.8024, 0.6834, 0.327], ["O", 0.6254, 0.5576, 0.1074], ["Si", 0.7508, 0.4161, 0.624], ["O", 0.6377, 0.1419, 0.8992], ["O", 0.4025, 0.9149, 0.0749], ["Si", 0.8939, 0.1142, 0.1183], ["O", 0.0365, 0.6189, 0.035], ["O", 0.7047, 0.2908, 0.6438], ["O", 0.8887, 0.4385, 0.638], ["Si", 0.833, 0.0897, 0.3474], ["O", 0.6986, 0.0433, 0.3454], ["Ga", 0.489, 0.365, 0.0102], ["O", 0.8384, 0.3099, 0.8414], ["O", 0.1417, 0.6576, 0.2784], ["Ga", 0.4176, 0.1516, 0.8666], ["O", 0.4824, 0.0482, 0.7726], ["Ga", 0.1507, 0.1231, 0.0701], ["O", 0.6728, 0.6279, 0.3728], ["O", 0.7865, 0.7652, 0.8152], ["O", 0.9278, 0.7298, 0.4149], ["O", 0.4801, 0.7115, 0.0779], ["O", 0.341, 0.5876, 0.3144], ["O", 0.3114, 0.2318, 0.4326], ["O", 0.8824, 0.17, 0.4511], ["O", 0.3919, 0.1249, 0.0154], ["Ga", 0.761, 0.8316, 0.665], ["Ga", 0.2403, 0.53, 0.6728], ["Ga", 0.3604, 0.753, 0.5561], ["Ga", 0.6139, 0.0018, 0.8408], ["O", 0.0947, 0.5155, 0.6352], ["Ga", 0.5875, 0.2379, 0.5594], ["O", 0.2409, 0.9823, 0.6031], ["O", 0.9409, 0.6107, 0.8202], ["Si", 0.0057, 0.4495, 0.5568], ["O", 0.4973, 0.4561, 0.3833], ["O", 0.867, 0.2077, 0.0202], ["O", 0.4631, 0.296, 0.6169], ["Si", 0.0554, 0.8791, 0.6793], ["Ga", 0.6226, 0.5996, 0.7552], ["O", 0.1913, 0.0173, 0.3796], ["O", 0.91, 0.9829, 0.3378], ["Ga", 0.2942, 0.9052, 0.9753], ["O", 0.3157, 0.4815, 0.5068], ["O", 0.0796, 0.1172, 0.5401]]}, "run_times": ["r²SCAN and HSE06 on the channel's crystal in our DFT code (8 atoms): 279 s on 16 vCPUs (AMD EPYC).", "melt, quench and vibrations of the glass with PET-MAD, 6 runs (122 atoms): 1,129 to 1,487 s each on 4 vCPUs (Intel Xeon).", "r²SCAN relaxation of the glass in our DFT code, 6 runs (122 atoms): 143 to 1,063 s each on 16 vCPUs (AMD EPYC, Intel Xeon).", "levels of the glass in our DFT code, once with HSE06 and twice with dielectric-dependent PBE0, 6 runs (122 atoms): 358 to 1,308 s each on 16 vCPUs (AMD EPYC, Intel Xeon).", "melt and quench of the insulator on the channel with PET-MAD, 10 runs (267 atoms): 806 to 2,492 s each on 16 vCPUs (AMD EPYC, Intel Xeon).", "r²SCAN relaxation of the stack in our DFT code, 10 runs (267 atoms): 362 to 891 s each on 16 vCPUs (AMD EPYC, Intel Xeon)."]}